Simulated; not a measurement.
{"formula": "CsEuCl3", "space_group": "Pm-3m", "property": "surface energy and band edges", "of": {"face": "(2 1 0)", "terminations": ["Cl (out of EuCl2), with Cs (out of CsCl) at 1.25 Å and EuCl2 at 2.50 Å beneath it as cut", "Cl (out of CsCl), with EuCl (out of EuCl2) at 1.25 Å and CsCl at 2.50 Å beneath it as cut"]}, "method": {"name": "r²SCAN+rVV10 on a slab", "program": "dft"}, "notes": ["The cut isn't flat, but goes round some atoms.", "The cut breaks 14.4 Cs–Cl (3.95 Å) and 4.3 Eu–Cl (2.79 Å) bonds per nm², for the two new faces together.", "The slab's two sides differ, so its energy and stress are their means, and any pair of numbers is in the order of the terminations.", "The slab is bare and stoichiometric. A learned potential (PET-OMat) chose its cut and starting positions, from which r²SCAN+rVV10 relaxed it, with its middle held.", "The remaining notes are on the crystal's structure and ground state.", "A real form can lie above another if it is made at high pressure or temperature. DFT can also misrank two forms, as r²SCAN puts rutile above anatase, and hcp Co above bcc.", "r²SCAN can make the volume of a compound of divalent Eu 5% too small.", "r²SCAN puts europium's filled 4f states too high, so the real gap may be much wider than r²SCAN's.", "r²SCAN+rVV10 can choose the wrong magnetic order, or give one to a crystal that really has none."], "caution": "Some of these results are doubtful; see the notes after them.", "structure": {"cell": {"a": 5.58}, "sites": [["Cs", "1a", 0, 0, 0], ["Eu", "1b", 0.5, 0.5, 0.5], ["Cl", "3c", 0, 0.5, 0.5]], "relaxed_in": "r²SCAN+rVV10", "starting_structure": "a calculated one from the Materials Project", "slab": {"atoms": 25, "thickness_A": 12.5, "surface_cell": {"a": 5.58, "b": 12.48, "gamma": 90.0}}}, "values": {"mean_surface_energy_J_per_m2": null, "ionisation_energy_eV": null, "electron_affinity_eV": null}, "ground_state": {"method": "r²SCAN+rVV10", "program": "dft", "energy_above_hull_meV_per_atom": 17, "magnetic_order": "ferromagnetic"}, "notes_on_the_results": {"notes": ["More than 3.5 Å below the face, neighbouring atoms move 0.5 Å against each other as the slab relaxes, so it may no longer be a piece of this crystal. So its figures are unreliable, and none is given as a value.", "The remaining notes are on the crystal's structure and ground state.", "Another structure of this formula, one from the Materials Project in space group Pnma, lies 13 meV per atom below the crystal."], "on_the_method": {"known_error": "None applies, since it gives no value."}}, "run_times": {"this_property": ["The learned potential PET-OMat, first guess at the structure, which DFT may not use (5 atoms): 9 s on 4 vCPUs (AMD EPYC).", "The learned potential PET-OMat, screening and relaxations of candidate slabs, 3 runs (at most 96 atoms): from 51 s (1 face) to 2.4 min (7 faces) on 16 vCPUs (AMD EPYC), summing to 4.3 min.", "r²SCAN+rVV10 single point, 15 runs (spin-polarised): from 11 s (20 atoms, 16 k-points, cell with vacuum) to 5.3 min (40 atoms, 50 k-points, cell with vacuum) on 16 vCPUs (AMD EPYC), summing to 23 min.", "r²SCAN+rVV10 single point, 8 runs (spin-polarised): from 11 s (5 atoms, 80 k-points) to 97 s (5 atoms, 1,300 k-points) on 4 vCPUs (AMD EPYC), summing to 4.2 min.", "r²SCAN+rVV10 relaxation in a fixed cell, 10 runs (spin-polarised, cell with vacuum): from 21 s (15 atoms, 9 k-points, 5 steps) to 8.4 min (80 atoms, 4 k-points, 11 steps) on 16 vCPUs (AMD EPYC), summing to 20 min.", "r²SCAN+rVV10 single point with band energies, 4 runs (spin-polarised, cell with vacuum): from 42 s (20 atoms, 36 k-points, bands at 17 k-points) to 9.7 min (80 atoms, 9 k-points, bands at 12 k-points) on 16 vCPUs (AMD EPYC), summing to 17 min.", "r²SCAN+rVV10 single point with band energies (5 atoms, 54 k-points, bands at 1 k-point, spin-polarised): 9 s on 4 vCPUs (AMD EPYC).", "HSE06 single point, 2 runs (spin-polarised): 12 s (5 atoms, 54 k-points) and 61 s (15 atoms, 9 k-points, cell with vacuum) on 16 vCPUs (AMD EPYC).", "Together these used 18 vCPU-hours.", "These runs were for 6 cuts of its faces together."]}}